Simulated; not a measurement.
{"formula": "Sr3Ca5Mn5Ti3O24", "space_group": "P1", "property": "electric field gradients and quadrupole couplings", "method": {"name": "r²SCAN+U (U = 1.7 eV on Mn and 1.4 eV on Ti)", "program": "dft", "known_error": "In our tests on 74 crystals, none a known magnet or with a U, 83 quadrupole couplings lay typically 10% from the measured ones, but small ones can be far off, and in four salts with nearly degenerate d orbitals Fe's Mössbauer splittings were mostly 1.6 to 3 times too large."}, "notes": ["The gradients are for atoms at rest. Vzz is the tensor's principal value of largest size. A coupling is the size of eQVzz/h, for the isotope's tabulated quadrupole moment Q (Stone, IAEA, INDC(NDS)-0833, 2021). A site's number counts its element's sites in the structure's order.", "The gradients are those of the magnetic state, whose order, uneven filling of the orbitals or slight distortion can give a site a gradient or an asymmetry that the structure's symmetry forbids. Where it makes a site's atoms differ, the largest is given. An NQR line leaves out the hyperfine field of that order, which would split it.", "The remaining notes are on the crystal's structure and ground state.", "In our tests on oxides, the gap in r²SCAN with a U missed measured ones by 0.5 eV on average, and was about as often too wide as too narrow.", "r²SCAN+U can choose the wrong magnetic order, or give one to a crystal that really has none."], "caution": "Some of these results are doubtful; see the notes after them.", "structure": {"cell": {"a": 7.589, "b": 7.586, "c": 7.584, "alpha": 90.02, "beta": 90, "gamma": 89.99}, "sites": [["Sr", "1a", 0, 0, 0], ["Sr", "1a", -0.0014, 1.0008, 0.5011], ["Sr", "1a", 0.4885, -0.0015, 0.9969], ["Ca", "1a", 0.0249, 0.4976, 0.4851], ["Ca", "1a", 0.0191, 0.4966, 0.9766], ["Ca", "1a", 0.5117, 0.4951, 0.9772], ["Ca", "1a", 0.4895, -0.0004, 0.5092], ["Ca", "1a", 0.5103, 0.4964, 0.4805], ["Mn", "1a", 0.2545, 0.2524, 0.2428], ["Mn", "1a", 0.2548, 0.2518, 0.742], ["Mn", "1a", 0.2547, 0.7437, 0.2428], ["Mn", "1a", 0.2547, 0.7442, 0.7423], ["Mn", "1a", 0.751, 0.2506, 0.7404], ["Ti", "1a", 0.7529, 0.2519, 0.2439], ["Ti", "1a", 0.7513, 0.7444, 0.7398], ["Ti", "1a", 0.7533, 0.7443, 0.2437], ["O", "1a", 0.2273, 0.2323, -0.0074], ["O", "1a", 0.2119, 0.498, 0.2239], ["O", "1a", 0.2726, 0.4978, 0.7731], ["O", "1a", 0.2223, 0.7642, -0.0072], ["O", "1a", 0.2835, 0.2778, 0.4938], ["O", "1a", 0.2431, 0.9987, 0.7202], ["O", "1a", 0.2883, 0.7189, 0.4935], ["O", "1a", 0.2867, 0.9986, 0.2687], ["O", "1a", 0.498, 0.2863, 0.2169], ["O", "1a", 0.4977, 0.7095, 0.2121], ["O", "1a", 0.4981, 0.7593, 0.7716], ["O", "1a", 0.502, 0.2343, 0.7697], ["O", "1a", 0.7686, 0.0022, 0.7733], ["O", "1a", 0.7209, 0.2106, 0.4973], ["O", "1a", 0.7172, 0.7846, 0.4933], ["O", "1a", 0.7337, 0.999, 0.2118], ["O", "1a", 0.776, 0.291, 0.9887], ["O", "1a", 0.7282, 0.4938, 0.7039], ["O", "1a", 0.7768, 0.4977, 0.2941], ["O", "1a", 0.7795, 0.7064, -0.0074], ["O", "1a", 1.0043, 0.276, 0.714], ["O", "1a", 1.0082, 0.2278, 0.2662], ["O", "1a", 1.0082, 0.7692, 0.2709], ["O", "1a", 1.008, 0.7236, 0.7124]], "relaxed_in": "r²SCAN+U (U = 1.7 eV on Mn and 1.4 eV on Ti)", "starting_structure": "a calculated one from the Materials Project"}, "values": {"sites": {"Sr1": {"Vzz_1e21_V_per_m2": -4.24, "asymmetry": 0.89, "isotope": "87Sr", "quadrupole_coupling_size_MHz": 31.3, "highest_NQR_line_MHz": 4.86}, "Sr2": {"Vzz_1e21_V_per_m2": 3.85, "asymmetry": 0.44, "isotope": "87Sr", "quadrupole_coupling_size_MHz": 28.4, "highest_NQR_line_MHz": 4.65}, "Sr3": {"Vzz_1e21_V_per_m2": -3.71, "asymmetry": 0.36, "isotope": "87Sr", "quadrupole_coupling_size_MHz": 27.4, "highest_NQR_line_MHz": 4.51}, "Ca1": {"Vzz_1e21_V_per_m2": -1.67, "asymmetry": 0.25, "isotope": "43Ca", "quadrupole_coupling_size_MHz": 1.65, "highest_NQR_line_MHz": 0.351}, "Ca2": {"Vzz_1e21_V_per_m2": -2.07, "asymmetry": 0.89, "isotope": "43Ca", "quadrupole_coupling_size_MHz": 2.04, "highest_NQR_line_MHz": 0.4}, "Ca3": {"Vzz_1e21_V_per_m2": 2.1, "asymmetry": 0.49, "isotope": "43Ca", "quadrupole_coupling_size_MHz": 2.07, "highest_NQR_line_MHz": 0.432}, "Ca4": {"Vzz_1e21_V_per_m2": -2.41, "asymmetry": 0.83, "isotope": "43Ca", "quadrupole_coupling_size_MHz": 2.38, "highest_NQR_line_MHz": 0.472}, "Ca5": {"Vzz_1e21_V_per_m2": -1.99, "asymmetry": 0.69, "isotope": "43Ca", "quadrupole_coupling_size_MHz": 1.97, "highest_NQR_line_MHz": 0.4}, "Mn1": {"Vzz_1e21_V_per_m2": -3.56, "asymmetry": 0.25, "Vzz_axis": "towards a neighbouring O", "isotope": "55Mn", "quadrupole_coupling_size_MHz": 28.4, "highest_NQR_line_MHz": 8.43}, "Mn2": {"Vzz_1e21_V_per_m2": -0.49, "asymmetry": 0.39, "Vzz_axis": "towards a neighbouring O", "isotope": "55Mn", "quadrupole_coupling_size_MHz": 3.89, "highest_NQR_line_MHz": 1.13}, "Mn3": {"Vzz_1e21_V_per_m2": -3.68, "asymmetry": 0.04, "Vzz_axis": "towards a neighbouring O", "isotope": "55Mn", "quadrupole_coupling_size_MHz": 29.3, "highest_NQR_line_MHz": 8.8}, "Mn4": {"Vzz_1e21_V_per_m2": -3.66, "asymmetry": 0.19, "Vzz_axis": "towards a neighbouring O", "isotope": "55Mn", "quadrupole_coupling_size_MHz": 29.2, "highest_NQR_line_MHz": 8.7}, "Mn5": {"Vzz_1e21_V_per_m2": 3.58, "asymmetry": 0.16, "Vzz_axis": "towards a neighbouring O", "isotope": "55Mn", "quadrupole_coupling_size_MHz": 28.6, "highest_NQR_line_MHz": 8.52}, "Ti1": {"Vzz_1e21_V_per_m2": -3.19, "asymmetry": 0.04, "isotope": "49Ti", "quadrupole_coupling_size_MHz": 19.1, "highest_NQR_line_MHz": 4.08}, "Ti2": {"Vzz_1e21_V_per_m2": -2.82, "asymmetry": 0.19, "isotope": "49Ti", "quadrupole_coupling_size_MHz": 16.9, "highest_NQR_line_MHz": 3.6}, "Ti3": {"Vzz_1e21_V_per_m2": 2.75, "asymmetry": 0.01, "isotope": "49Ti", "quadrupole_coupling_size_MHz": 16.4, "highest_NQR_line_MHz": 3.52}, "O1": {"Vzz_1e21_V_per_m2": 12.0, "asymmetry": 0.03, "isotope": "17O", "quadrupole_coupling_size_MHz": 7.45, "highest_NQR_line_MHz": 2.23}, "O2": {"Vzz_1e21_V_per_m2": 11.7, "asymmetry": 0.1, "isotope": "17O", "quadrupole_coupling_size_MHz": 7.27, "highest_NQR_line_MHz": 2.18}, "O3": {"Vzz_1e21_V_per_m2": 11.9, "asymmetry": 0.09, "isotope": "17O", "quadrupole_coupling_size_MHz": 7.35, "highest_NQR_line_MHz": 2.2}, "O4": {"Vzz_1e21_V_per_m2": 12.0, "asymmetry": 0.04, "isotope": "17O", "quadrupole_coupling_size_MHz": 7.4, "highest_NQR_line_MHz": 2.22}, "O5": {"Vzz_1e21_V_per_m2": 11.5, "asymmetry": 0.03, "isotope": "17O", "quadrupole_coupling_size_MHz": 7.13, "highest_NQR_line_MHz": 2.14}, "O6": {"Vzz_1e21_V_per_m2": 11.9, "asymmetry": 0.09, "isotope": "17O", "quadrupole_coupling_size_MHz": 7.36, "highest_NQR_line_MHz": 2.2}, "O7": {"Vzz_1e21_V_per_m2": 11.4, "asymmetry": 0.04, "isotope": "17O", "quadrupole_coupling_size_MHz": 7.08, "highest_NQR_line_MHz": 2.12}, "O8": {"Vzz_1e21_V_per_m2": 11.5, "asymmetry": 0.13, "isotope": "17O", "quadrupole_coupling_size_MHz": 7.13, "highest_NQR_line_MHz": 2.13}, "O9": {"Vzz_1e21_V_per_m2": 7.19, "asymmetry": 0.09, "isotope": "17O", "quadrupole_coupling_size_MHz": 4.45, "highest_NQR_line_MHz": 1.33}, "O10": {"Vzz_1e21_V_per_m2": 7.29, "asymmetry": 0.14, "isotope": "17O", "quadrupole_coupling_size_MHz": 4.51, "highest_NQR_line_MHz": 1.35}, "O11": {"Vzz_1e21_V_per_m2": 7.42, "asymmetry": 0.18, "isotope": "17O", "quadrupole_coupling_size_MHz": 4.59, "highest_NQR_line_MHz": 1.37}, "O12": {"Vzz_1e21_V_per_m2": 12.1, "asymmetry": 0.08, "isotope": "17O", "quadrupole_coupling_size_MHz": 7.46, "highest_NQR_line_MHz": 2.24}, "O13": {"Vzz_1e21_V_per_m2": 7.38, "asymmetry": 0.2, "isotope": "17O", "quadrupole_coupling_size_MHz": 4.57, "highest_NQR_line_MHz": 1.36}, "O14": {"Vzz_1e21_V_per_m2": 7.63, "asymmetry": 0.21, "isotope": "17O", "quadrupole_coupling_size_MHz": 4.73, "highest_NQR_line_MHz": 1.41}, "O15": {"Vzz_1e21_V_per_m2": 1.71, "asymmetry": 0.93, "isotope": "17O", "quadrupole_coupling_size_MHz": 1.06, "highest_NQR_line_MHz": 0.283}, "O16": {"Vzz_1e21_V_per_m2": 1.9, "asymmetry": 0.58, "isotope": "17O", "quadrupole_coupling_size_MHz": 1.18, "highest_NQR_line_MHz": 0.333}, "O17": {"Vzz_1e21_V_per_m2": 6.94, "asymmetry": 0.07, "isotope": "17O", "quadrupole_coupling_size_MHz": 4.3, "highest_NQR_line_MHz": 1.29}, "O18": {"Vzz_1e21_V_per_m2": 7.06, "asymmetry": 0.15, "isotope": "17O", "quadrupole_coupling_size_MHz": 4.37, "highest_NQR_line_MHz": 1.3}, "O19": {"Vzz_1e21_V_per_m2": 1.66, "asymmetry": 0.41, "isotope": "17O", "quadrupole_coupling_size_MHz": 1.03, "highest_NQR_line_MHz": 0.3}, "O20": {"Vzz_1e21_V_per_m2": 1.47, "asymmetry": 0.49, "isotope": "17O", "quadrupole_coupling_size_MHz": 0.912, "highest_NQR_line_MHz": 0.262}, "O21": {"Vzz_1e21_V_per_m2": 11.5, "asymmetry": 0.08, "isotope": "17O", "quadrupole_coupling_size_MHz": 7.14, "highest_NQR_line_MHz": 2.14}, "O22": {"Vzz_1e21_V_per_m2": 7.27, "asymmetry": 0.21, "isotope": "17O", "quadrupole_coupling_size_MHz": 4.5, "highest_NQR_line_MHz": 1.34}, "O23": {"Vzz_1e21_V_per_m2": 7.23, "asymmetry": 0.22, "isotope": "17O", "quadrupole_coupling_size_MHz": 4.48, "highest_NQR_line_MHz": 1.33}, "O24": {"Vzz_1e21_V_per_m2": 6.94, "asymmetry": 0.02, "isotope": "17O", "quadrupole_coupling_size_MHz": 4.3, "highest_NQR_line_MHz": 1.29}}}, "ground_state": {"method": "r²SCAN+U", "program": "dft", "energy_above_hull_meV_per_atom": 25, "magnetic_order": "ferrimagnetic"}, "notes_on_the_results": {"notes": ["By Löwdin's projections, Mn3's d orbitals hold 4.97 electrons, and dxy + dx²−y² − (dxz + dyz)/2 − dz² is −0.03, with z along the axis of Vzz; Mn4's d orbitals hold 4.98 electrons, and dxy + dx²−y² − (dxz + dyz)/2 − dz² is −0.03, with z along the axis of Vzz; Mn5's d orbitals hold 4.97 electrons, and dxy + dx²−y² − (dxz + dyz)/2 − dz² is +0.04, with z along the axis of Vzz. These counts move charge from anions to cations, so they compare only between sites with like neighbours, and to about 0.03 electron. A positive imbalance makes Vzz more positive, but uneven p orbitals, which aren't counted, often outweigh it.", "Where the asymmetry is near 1, Vzz's sign and axis say little.", "The remaining notes are on the crystal's structure and ground state.", "The crystal's relaxation moved far from the starting structure.", "In rougher runs, whose k-points may differ, another magnetic order lies only 2.6 meV per Mn above the one that is given, and has a gap in r²SCAN+U that is about 0.3 eV narrower."]}, "run_times": {"this_property": ["r²SCAN+U single point with electric field gradients (40 atoms, 96 k-points, spin-polarised): 4.0 min on 16 vCPUs (Intel Xeon).", "r²SCAN+U single point (40 atoms, 96 k-points, spin-polarised): 1.8 min on 16 vCPUs (AMD EPYC).", "Together these used 93 vCPU-minutes."]}}